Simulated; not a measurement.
{"material": "amorphous SiO₂/largely crystalline HfO₂ with an oxide layer of 50% Li and 50% Mg", "family": "dipole layers between amorphous silica and largely crystalline hafnia", "design": {"dopant": "Li", "codopant": "Mg", "share": 50}, "added_cations_1e14_per_cm2": {"Li": 3.63, "Mg": 3.63}, "method": "Learned potentials made this structure. NEP89 quenched the two films, and PET-MAD relaxed them, and then, with every mass set to 25 u, melted the middle of the stack at 5000 K, held it at 3200 K for 4.5 ps, cooled it to 1400 K in 9 ps and then to 100 K, and relaxed it. r²SCAN at 500 eV (PAW, Γ point, dipole correction) then relaxed it for up to 12 steps, towards 0.12 eV/Å. Atoms tagged 0 stayed where the potentials put them, and those tagged 2 moved as one body. The undoped stacks' and crystalline oxides' values were calculated beforehand in the DFT code, with the same PAW files. A threshold shift is the vacuum step of a blank, which is the same stack with a layer of HfO₂, less this stack's.", "check_against_measurements": "This method missed its check: for six elements, differences between mean shifts were 0.32 V off, where 0.25 was allowed and predicting no change gives 0.44. That supports a large change's direction, and not its size. The other quantities are unchecked. No measured shift was compared for Li.", "limits": "There is no silicon channel, gate metal or fixed charge, and the layer was put at the interface by hand. The potentials have no explicit long-range electrostatics. PET-MAD's energies favour large dipoles more than r²SCAN's do, so it probably exaggerates differences between layers. The slab's free faces can set its gap. The melt's height is fixed by an assumed volume for each oxide, which the added thickness mostly repeats.", "note": "This is one small glass. Its step scatters from glass to glass by 0.6 to 1.2 V, depending on the layer, so only the mean of many is a prediction. A state's shares are as the DFT code divides it among the atoms, and another division would give other shares.", "zero_of_the_shifts": "The blank only adds HfO₂ to HfO₂, which should shift nothing, yet its vacuum step lies 0.26 ± 0.05 V from that of the stack with no layer, for an unknown cause. So the zero of these shifts is unsure by about that much, and those from the blank were mostly more negative than the measured ones.", "threshold_shift_of_all_cells_V": {"mean": -0.678, "standard_error": 0.085, "cells": 128, "mean_from_the_stack_with_no_layer": -0.414}, "r2SCAN": {"vacuum_step_hafnia_less_silica_eV": 1.634, "slab_gap_eV": 2.837, "highest_filled_state_shares": {"Si": 0.0, "O": 0.95, "Hf": 0.05, "Mg": 0.0, "Li": 0.0}, "lowest_empty_state_shares": {"Si": 0.24, "O": 0.64, "Hf": 0.0, "Mg": 0.0, "Li": 0.11}, "threshold_shift_V": -3.429, "largest_force_left_eV_per_angstrom": 0.119, "dopants": {"Li": {"effective_coordination_number": 2.47, "oxygen_bond_angstrom": 1.907, "share_of_its_oxygens_on_Si": 0.78, "share_of_its_oxygens_on_Hf": 0.33}, "Mg": {"effective_coordination_number": 3.66, "oxygen_bond_angstrom": 1.978, "share_of_its_oxygens_on_Si": 0.73, "share_of_its_oxygens_on_Hf": 0.36}}, "Si_O_Si_bridges": 42, "oxygens_on_one_Si": 12, "O_O_bonds": 0}, "structure_from_the_learned_potentials": {"cell_angstrom": [10.5, 10.5, 28.0], "elements": "Si O O Si O O Si O O O O O O O O O O O Si Si O Si O O O O Si Si O O Si O O Si Si O Si O Si Si O O O O Si Si O O O O O O O Si Si O O O Si Si Si O O Si O O O Si O O O Si O O O O Hf O O O O Hf O O O O Hf O O O O O O Hf O Hf O O Hf O O O O Hf Hf Hf Hf Hf O Hf Hf Hf Hf O Hf Hf Hf O Hf O O O O Hf O Hf O O O O O O O O O O Hf O O Hf O Hf O O Mg Li O Mg Li O O O Li Mg O Li O Mg", "tags": "00100110100011011001000010011011101100100111100001101101110010010111010111121121111211222212122221221222112121112122112211122111221212221122211211111111111111", "positions_angstrom": [[9.808, 4.388, 6.147], [6.827, 3.411, 7.941], [9.748, 1.452, 14.279], [0.954, 9.727, 6.594], [6.502, 7.398, 5.598], [4.849, 7.187, 10.121], [2.949, 4.498, 9.426], [2.878, 5.903, 8.503], [8.531, 7.506, 9.928], [0.759, 0.532, 5.609], [5.803, 4.938, 6.15], [9.678, 7.114, 7.602], [4.947, 6.125, 12.462], [4.88, 0.162, 11.04], [9.866, 4.404, 7.762], [2.804, 8.272, 9.137], [8.644, 1.691, 11.986], [4.779, 7.23, 7.436], [6.358, 0.833, 6.582], [8.371, 1.932, 10.45], [8.28, 4.0, 5.753], [10.03, 7.358, 6.039], [0.396, 3.266, 5.654], [7.738, 0.859, 7.481], [5.895, 4.558, 10.488], [0.888, 8.255, 5.913], [6.811, 3.658, 6.344], [9.81, 6.96, 10.803], [2.206, 10.001, 11.028], [4.859, 0.7, 7.299], [10.357, 4.198, 9.294], [2.81, 7.56, 11.703], [8.099, 5.24, 16.945], [3.263, 0.778, 7.733], [5.958, 3.425, 9.345], [3.328, 4.662, 10.984], [3.914, 7.117, 8.779], [10.159, 9.804, 7.616], [5.819, 10.176, 12.352], [6.037, 6.415, 6.794], [4.265, 3.652, 8.76], [8.206, 3.633, 13.597], [6.777, 2.208, 10.078], [1.479, 3.802, 9.279], [4.458, 7.49, 11.741], [0.844, 1.93, 6.459], [7.196, 6.24, 7.952], [6.655, 10.052, 5.601], [10.175, 5.834, 5.472], [2.945, 1.866, 11.812], [10.298, 5.559, 10.156], [2.39, 1.992, 7.022], [0.496, 8.057, 10.596], [3.344, 0.679, 10.871], [7.415, 8.677, 5.996], [9.338, 6.888, 12.333], [9.301, 3.168, 9.924], [3.21, 1.078, 9.274], [9.21, 0.554, 8.128], [8.287, 7.394, 8.371], [9.375, 2.581, 13.174], [6.299, 2.237, 5.738], [8.869, 8.301, 5.351], [2.055, 8.476, 10.579], [10.222, 1.77, 7.659], [0.073, 3.526, 12.653], [7.313, 9.676, 12.108], [4.827, 4.668, 11.761], [7.6, 8.695, 7.638], [8.94, 0.593, 9.694], [2.43, 9.941, 7.262], [1.129, 5.036, 15.32], [9.786, 1.833, 17.097], [9.815, 0.265, 19.063], [7.229, 7.88, 17.223], [6.273, 8.986, 22.637], [6.303, 3.96, 17.338], [2.496, 7.861, 18.344], [2.775, 8.989, 22.639], [8.105, 3.222, 18.356], [0.825, 6.097, 14.162], [9.844, 0.118, 15.687], [6.297, 1.845, 17.535], [4.519, 6.583, 20.635], [6.234, 5.639, 18.927], [5.003, 8.717, 12.598], [4.518, 2.586, 22.211], [9.771, 6.547, 22.596], [1.021, 9.308, 20.826], [2.771, 3.734, 22.649], [2.8, 1.972, 17.296], [6.269, 1.293, 22.582], [5.925, 3.646, 15.503], [2.772, 10.423, 21.106], [1.014, 1.338, 20.626], [6.273, 10.424, 21.109], [4.517, 1.333, 20.626], [1.119, 5.613, 16.884], [9.772, 10.427, 21.112], [9.773, 8.991, 22.644], [9.815, 7.796, 18.213], [4.522, 9.306, 20.82], [8.022, 1.337, 20.63], [4.523, 7.84, 22.216], [1.035, 1.257, 18.364], [8.127, 1.249, 18.375], [1.019, 2.585, 22.216], [2.82, 3.993, 17.416], [6.266, 3.734, 22.639], [0.884, 6.75, 18.57], [8.142, 6.634, 18.377], [9.725, 3.94, 17.354], [8.024, 7.84, 22.216], [9.817, 5.306, 18.997], [6.27, 5.174, 21.115], [2.77, 5.175, 21.122], [4.374, 6.598, 18.459], [2.52, 4.211, 15.331], [1.022, 7.842, 22.221], [9.769, 1.295, 22.587], [4.401, 5.387, 16.911], [2.768, 0.129, 18.972], [4.73, 8.25, 17.464], [9.771, 5.177, 21.122], [8.025, 6.586, 20.634], [2.907, 9.306, 16.955], [4.547, 3.373, 18.366], [6.357, 10.359, 18.955], [8.022, 4.06, 20.829], [8.025, 9.308, 20.824], [2.731, 5.367, 19.02], [2.772, 6.546, 22.592], [5.693, 0.856, 13.452], [2.767, 1.292, 22.577], [1.02, 4.061, 20.834], [6.274, 6.544, 22.587], [6.267, 9.559, 17.139], [1.042, 10.359, 16.792], [4.517, 4.057, 20.824], [8.02, 2.588, 22.216], [9.769, 3.736, 22.648], [4.46, 1.376, 18.335], [4.518, 0.067, 16.693], [1.017, 6.588, 20.638], [9.633, 5.125, 13.489], [4.13, 1.927, 13.198], [2.538, 8.47, 15.312], [8.675, 8.725, 12.95], [3.758, 3.489, 6.917], [9.949, 9.077, 14.379], [0.985, 3.308, 18.248], [4.98, 3.586, 12.88], [1.771, 3.207, 12.099], [6.474, 2.738, 13.892], [8.055, 10.454, 16.61], [4.479, 4.723, 14.95], [10.261, 4.154, 15.381], [1.08, 7.987, 14.258]]}, "structure_after_r2SCAN": {"cell_angstrom": [10.5, 10.5, 28.0], "elements": "Si O O Si O O Si O O O O O O O O O O O Si Si O Si O O O O Si Si O O Si O O Si Si O Si O Si Si O O O O Si Si O O O O O O O Si Si O O O Si Si Si O O Si O O O Si O O O Si O O O O Hf O O O O Hf O O O O Hf O O O O O O Hf O Hf O O Hf O O O O Hf Hf Hf Hf Hf O Hf Hf Hf Hf O Hf Hf Hf O Hf O O O O Hf O Hf O O O O O O O O O O Hf O O Hf O Hf O O Mg Li O Mg Li O O O Li Mg O Li O Mg", "tags": "00100110100011011001000010011011101100100111100001101101110010010111010111121121111211222212122221221222112121112122112211122111221212221122211211111111111111", "positions_angstrom": [[9.808, 4.388, 6.147], [6.827, 3.411, 7.941], [9.872, 1.455, 14.15], [0.954, 9.727, 6.594], [6.502, 7.398, 5.598], [4.862, 7.181, 10.107], [2.938, 4.492, 9.424], [2.878, 5.903, 8.503], [8.53, 7.509, 9.922], [0.759, 0.532, 5.609], [5.803, 4.938, 6.15], [9.678, 7.114, 7.602], [4.936, 6.081, 12.446], [4.84, 0.087, 11.016], [9.866, 4.404, 7.762], [2.802, 8.267, 9.122], [8.592, 1.688, 11.961], [4.779, 7.23, 7.436], [6.358, 0.833, 6.582], [8.337, 1.903, 10.427], [8.28, 4.0, 5.753], [10.03, 7.358, 6.039], [0.396, 3.266, 5.654], [7.738, 0.859, 7.481], [5.91, 4.562, 10.458], [0.888, 8.255, 5.913], [6.811, 3.658, 6.344], [9.795, 6.94, 10.802], [2.16, 9.986, 10.993], [4.859, 0.7, 7.299], [10.341, 4.174, 9.3], [2.828, 7.541, 11.666], [8.181, 5.281, 16.8], [3.263, 0.778, 7.733], [5.948, 3.413, 9.335], [3.33, 4.642, 10.973], [3.914, 7.117, 8.779], [10.159, 9.804, 7.616], [5.814, 10.136, 12.319], [6.037, 6.415, 6.794], [4.265, 3.652, 8.76], [8.237, 3.616, 13.567], [6.744, 2.175, 10.047], [1.47, 3.804, 9.252], [4.466, 7.455, 11.733], [0.844, 1.93, 6.459], [7.196, 6.24, 7.952], [6.655, 10.052, 5.601], [10.175, 5.834, 5.472], [2.937, 1.824, 11.831], [10.25, 5.534, 10.15], [2.39, 1.992, 7.022], [0.501, 8.007, 10.578], [3.319, 0.648, 10.872], [7.415, 8.677, 5.996], [9.294, 6.88, 12.317], [9.267, 3.127, 9.866], [3.203, 1.075, 9.273], [9.21, 0.554, 8.128], [8.287, 7.394, 8.371], [9.403, 2.585, 13.099], [6.299, 2.237, 5.738], [8.869, 8.301, 5.351], [2.05, 8.455, 10.568], [10.222, 1.77, 7.659], [0.054, 3.538, 12.493], [7.308, 9.649, 12.043], [4.837, 4.63, 11.732], [7.6, 8.695, 7.638], [8.925, 0.562, 9.687], [2.43, 9.941, 7.262], [1.215, 5.064, 15.174], [9.84, 1.873, 16.955], [9.885, 0.308, 18.915], [7.283, 7.916, 17.153], [6.35, 9.03, 22.498], [6.378, 4.002, 17.231], [2.571, 7.895, 18.199], [2.851, 9.033, 22.5], [8.185, 3.266, 18.24], [0.902, 6.116, 14.005], [9.908, 0.168, 15.619], [6.37, 1.908, 17.404], [4.596, 6.627, 20.496], [6.308, 5.658, 18.782], [5.029, 8.665, 12.595], [4.594, 2.63, 22.072], [9.848, 6.591, 22.457], [1.098, 9.352, 20.687], [2.848, 3.778, 22.51], [2.875, 2.014, 17.165], [6.346, 1.337, 22.443], [5.966, 3.698, 15.397], [2.848, 10.467, 20.966], [1.09, 1.382, 20.487], [6.35, 10.468, 20.97], [4.594, 1.377, 20.486], [1.22, 5.658, 16.719], [9.849, 10.472, 20.973], [9.85, 9.035, 22.505], [9.902, 7.812, 18.071], [4.599, 9.35, 20.681], [8.098, 1.381, 20.491], [4.6, 7.884, 22.076], [1.115, 1.299, 18.245], [8.187, 1.292, 18.268], [1.096, 2.63, 22.077], [2.895, 4.029, 17.276], [6.343, 3.778, 22.5], [0.972, 6.776, 18.437], [8.228, 6.666, 18.256], [9.788, 3.973, 17.226], [8.101, 7.884, 22.077], [9.903, 5.33, 18.85], [6.346, 5.218, 20.976], [2.847, 5.219, 20.982], [4.447, 6.642, 18.32], [2.594, 4.221, 15.159], [1.099, 7.886, 22.082], [9.846, 1.339, 22.447], [4.452, 5.443, 16.769], [2.843, 0.169, 18.825], [4.79, 8.281, 17.292], [9.848, 5.221, 20.983], [8.101, 6.63, 20.495], [2.989, 9.348, 16.828], [4.61, 3.421, 18.236], [6.425, 10.414, 18.813], [8.099, 4.104, 20.69], [8.102, 9.352, 20.684], [2.806, 5.401, 18.872], [2.848, 6.591, 22.453], [5.702, 0.817, 13.411], [2.844, 1.336, 22.438], [1.097, 4.105, 20.695], [6.351, 6.588, 22.447], [6.329, 9.594, 17.009], [1.114, 10.396, 16.671], [4.594, 4.101, 20.685], [8.096, 2.632, 22.077], [9.846, 3.781, 22.509], [4.537, 1.427, 18.219], [4.59, 0.121, 16.579], [1.094, 6.632, 20.499], [9.652, 5.124, 13.45], [4.116, 1.879, 13.247], [2.622, 8.542, 15.163], [8.678, 8.731, 12.937], [3.732, 3.53, 6.914], [9.964, 9.087, 14.331], [1.055, 3.345, 18.097], [5.01, 3.504, 12.794], [1.811, 3.182, 12.226], [6.502, 2.707, 13.852], [8.108, 10.49, 16.479], [4.547, 4.815, 14.904], [10.343, 4.185, 15.24], [1.08, 8.003, 14.286]]}, "run_times": ["melt and quench of 2 cells with the learned potential PET-MAD, 64 runs (158 atoms): 2,810 to 4,881 s each on 4 vCPUs (AMD EPYC, Intel Xeon).", "r²SCAN relaxation, 128 runs (158 atoms): 86 to 916 s each on 16 vCPUs (AMD EPYC, Intel Xeon).", "HSE06 single point, 4 runs (158 atoms): 367 to 1,049 s each on 16 vCPUs (AMD EPYC, Intel Xeon)."]}